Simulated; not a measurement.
{"formula": "SrTeO3", "space_group": "C2", "property": "a calculation that gave no result", "of": {"calculation": "the study of a defect", "settings": {"put": "vacancy", "on": "O", "light": true}}, "method": {"name": "the study of a defect, for the crystal as relaxed in r²SCAN", "program": "VASP 6.6.1"}, "notes": ["The remaining notes are on the crystal's structure and ground state.", "The gap in r²SCAN is typically 20 to 30% too narrow, by our tests."], "structure": {"cell": {"a": 28.214, "b": 5.913, "c": 15.324, "beta": 122.09}, "sites": [["Sr", "2a", 0, 0, 0], ["Sr", "2b", 0, 0.492, 0.5], ["Sr", "4c", 0.1226, 0.0126, 0.6065], ["Sr", "4c", 0.1228, 0.5391, 0.4173], ["Sr", "4c", 0.1271, 0.5301, 0.1572], ["Sr", "4c", 0.2443, 0.0558, 0.2805], ["Sr", "4c", 0.2471, 0.5633, 0.1112], ["Te", "4c", 0.0069, 0.0302, 0.3494], ["Te", "4c", 0.0213, 0.5261, 0.8523], ["Te", "4c", 0.1133, 0.0392, 0.2774], ["Te", "4c", 0.1471, 0.5558, 0.7811], ["Te", "4c", 0.1495, 0.0145, 0.0017], ["Te", "4c", 0.2372, 0.0477, 0.5814], ["O", "4c", 0.019, 0.2294, 0.8868], ["O", "4c", 0.0436, 0.1341, 0.6178], ["O", "4c", 0.0468, 0.7901, 0.4394], ["O", "4c", 0.0505, 0.6688, 0.9791], ["O", "4c", 0.0549, 0.6067, 0.2144], ["O", "4c", 0.0609, 0.253, 0.427], ["O", "4c", 0.0858, 0.6355, 0.655], ["O", "4c", 0.0965, 0.0951, 0.1447], ["O", "4c", 0.1621, 0.2846, 0.3376], ["O", "4c", 0.1679, 0.816, 0.3156], ["O", "4c", 0.1705, 0.2941, 0.0678], ["O", "4c", 0.176, 0.3029, 0.7522], ["O", "4c", 0.1794, 0.8308, 0.1185], ["O", "4c", 0.1831, 0.8186, 0.5459], ["O", "4c", 0.1925, 0.2948, 0.5705], ["O", "4c", 0.1938, 0.7621, 0.7707], ["O", "4c", 0.2094, 0.9533, 0.985], ["O", "4c", 0.233, 0.4973, 0.2783]], "relaxed_in": "r²SCAN", "starting_structure": "a measured one from the Crystallography Open Database"}, "ground_state": {"method": "r²SCAN", "program": "our DFT code", "energy_above_hull_meV_per_atom": 0, "magnetic_order": "none"}, "notes_on_the_results": {"notes": ["It was stopped before it finished."]}, "run_times": {"this_calculation": ["Our DFT code, HSE06 single point with band energies (60 atoms, 9 k-points, bands at 3 k-points): 9.2 min on 32 vCPUs (AMD EPYC).", "Our DFT code, r²SCAN single point with band energies (60 atoms, 24 k-points, bands at 4 k-points): 94 s on 16 vCPUs (AMD EPYC).", "Our DFT code, r²SCAN DFPT Γ-point phonons, permittivity and Born charges with their ground state, unfinished (60 atoms, 12 k-points): 13 h on 16 vCPUs (AMD EPYC)."]}}